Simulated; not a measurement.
{"formula": "BaAuF4", "space_group": "I4/mcm", "property": "altermagnetism and spin splitting", "method": {"name": "r²SCAN", "program": "dft", "known_error": "Its classing of a given order agreed with a second analysis for all 137 antiferromagnets in our tests, so it is as sure as the calculated order and structure."}, "notes": ["The values leave out spin–orbit coupling.", "The remaining notes are on the crystal's structure and ground state.", "With spin–orbit coupling a gap in r²SCAN is usually too narrow, so it needn't be nearer the real one than the gap without.", "r²SCAN can choose the wrong magnetic order, or give one to a crystal that really has none."], "caution": "The crystal's structure or ground state is in some doubt; see the notes after the results.", "values": {"is_altermagnet": false, "largest_spin_moment_within_a_sphere_μB": 0.58, "best_other_order_less_best_altermagnet_meV_per_magnetic_atom": -2.7}, "structure": {"cell": {"a": 6.178, "c": 11.395}, "sites": [["Ba", "4a", 0, 0, 0.25], ["Au", "4d", 0, 0.5, 0], ["F", "16l", 0.1732, 0.6732, 0.1288]], "relaxed_in": "r²SCAN", "starting_structure": "a calculated one from the Alexandria database"}, "ground_state": {"method": "r²SCAN", "program": "dft", "energy_above_hull_meV_per_atom": 71, "magnetic_order": "antiferromagnetic"}, "notes_on_the_results": {"notes": ["In the calculated order, spins are parallel out to 4.37 Å, and opposed in all of the Au–Au pairs at 5.70 Å and in none at 6.18 Å. The real crystal's pattern can be another.", "It isn't an altermagnet, since a translation takes one spin's atoms to the other's, which makes the two spins' bands the same at every k-point. Of the orders that were searched, the best altermagnet lies 2.7 meV per Au higher. That compares the best order of each sort on the structure and k-points of the search's rougher runs, and so leaves out what each gains by relaxing.", "The remaining notes are on the crystal's structure and ground state.", "Without a U, the gap in r²SCAN of a compound with moments on an open d shell can be several times too narrow."]}}